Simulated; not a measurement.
{"formula": "Na3LaBi2S6", "space_group": "C2/m", "property": "effective masses", "method": {"name": "r²SCAN without spin–orbit coupling or phonons, as the bare bands' conductivity masses, averaged over each edge's carriers at 300 K", "program": "The DFT code and BoltzTraP2 26.3.1", "known_error": "Without spin–orbit coupling, masses in compounds of Tl, Pb, Bi, Po or At can be far off, and in our tests on two lead chalcogenides were about four times the measured ones or more."}, "notes": ["A carrier's mass is the harmonic mean over directions.", "The distance to the next band is the least at one k-point, among the states within 0.1 eV of the edge.", "Spin–orbit coupling on its heavy atoms can change the masses markedly.", "Coordinates of k are in the reciprocal axes of the conventional cell.", "The remaining notes are on the crystal's structure and ground state.", "Without spin–orbit coupling, the gap in r²SCAN of a compound of Pb, Bi or Po can be far wider than the real one, as it is in PbTe and Bi₂Te₃.", "With spin–orbit coupling a gap in r²SCAN is usually too narrow, so it needn't be nearer the real one than the gap without."], "structure": {"cell": {"a": 7.108, "b": 12.315, "c": 7.106, "beta": 109.43}, "sites": [["Na", "2a", 0, 0, 0], ["Na", "4g", 0, 0.33, 0], ["La", "2d", 0, 0.5, 0.5], ["Bi", "4h", 0, 0.1665, 0.5], ["S", "4i", 0.2405, 0, 0.7395], ["S", "8j", 0.2485, 0.3303, 0.7376]], "relaxed_in": "r²SCAN", "starting_structure": "a calculated one from the Alexandria database"}, "values": {"electron_mass_mₑ": 0.83, "electron_masses_by_direction_mₑ": {"along a": 0.56, "along b": 0.56, "normal to the ab plane": 24}, "electron_density_of_states_mass_mₑ": 1.9, "effective_density_of_conduction_states_at_300_K_per_cm3": 6.5e+19, "conduction_bottom_at": "near k = (0.01, 0, 0.23)", "distance_to_the_next_conduction_band_eV": 0.55, "hole_mass_mₑ": 0.93, "hole_masses_by_direction_mₑ": {"at 2° from a": 0.66, "along b": 0.79, "at 2° from the normal to the ab plane": 2.3}, "hole_density_of_states_mass_mₑ": 2.1, "effective_density_of_valence_states_at_300_K_per_cm3": 7.7e+19, "valence_top_at": "zone-boundary point k = (0, 1, 0)", "distance_to_the_next_valence_band_eV": 0.15}, "ground_state": {"method": "r²SCAN", "program": "dft", "energy_above_hull_meV_per_atom": 0, "magnetic_order": "none"}, "run_times": {"this_property": ["r²SCAN single point with band energies, 5 runs (12 atoms, 36 k-points): from 7 s (bands at 64 k-points) to 28 s (bands at 298 k-points) on 16 vCPUs, summing to 81 s.", "r²SCAN single point with band energies, 2 runs (12 atoms, 36 k-points): 11 s (bands at 1 k-point) and 13 s (bands at 26 k-points) on 4 vCPUs.", "BoltzTraP2, band interpolation and Boltzmann transport (12 atoms, 4 bands, 609 irreducible k-points): 32 s on 4 vCPUs (AMD EPYC).", "Together these used 25 vCPU-minutes."]}}